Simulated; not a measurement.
{"formula": "CsRb2BP2", "space_group": "C2/c", "property": "band gap", "method": {"name": "HSE06, without phonons or spin–orbit coupling, but for the values that name the coupling", "program": "dft", "known_error": "In our tests on 150 semiconductors to which it gave 1 to 4 eV, HSE06 missed the measured gap by 0.3 eV on average, and was up to about 1 eV too narrow in ionic ones."}, "notes": ["HSE06's band edges were sought on its k-mesh, at points where the ground state's bands lie at or near their edges, and where its own levels pointed to a narrower gap. So a place that symmetry doesn't fix is usually taken from those bands, and is only rough.", "Coordinates of k are in the reciprocal axes of the conventional cell."], "structure": {"cell": {"a": 9.771, "b": 9.043, "c": 9.609, "beta": 110.28}, "sites": [["Cs", "4e", 0, 0.1633, 0.25], ["Rb", "8f", 0.2107, 0.4498, 0.9836], ["B", "4e", 0, 0.7769, 0.25], ["P", "8f", 0.1198, 0.225, 0.6478]], "relaxed_in": "r²SCAN+rVV10", "starting_structure": "a calculated one, made by putting other elements into a structure from the Materials Project or the Crystallography Open Database and relaxing it with the learned potential PET-OMat"}, "values": {"band_gap_eV": 2.41, "gap_type": "indirect", "valence_top_at": "zone-boundary point k = (1, 0, 0)", "conduction_bottom_at": "Γ", "least_direct_gap_eV": 2.77, "least_direct_gap_at": "near k = (0, 0.71, 0)", "band_gap_with_spin_orbit_eV": 2.41}, "ground_state": {"method": "r²SCAN+rVV10", "program": "dft", "energy_above_hull_meV_per_atom": 1, "band_gap_eV": 2.03, "magnetic_order": "none"}, "notes_on_the_results": {"notes": ["Spin–orbit coupling doesn't change the gap in r²SCAN on this structure, and so is taken not to change HSE06's."]}, "run_times": {"this_property": ["HSE06 single point with band energies (12 atoms, 30 k-points, bands at 8 k-points): 11 s on 16 vCPUs (AMD EPYC).", "r²SCAN single point, 2 runs (12 atoms): 8 s (30 k-points) and 17 s (96 k-points) on 4 vCPUs (Intel Xeon).", "r²SCAN single point with band energies (12 atoms, 30 k-points, bands at 72 k-points): 13 s on 16 vCPUs (Intel Xeon).", "r²SCAN single point with band energies, 2 runs (12 atoms, 30 k-points): 16 s (bands at 30 k-points) and 16 s (bands at 15 k-points) on 4 vCPUs (Intel Xeon).", "r²SCAN+SOC single point with band energies (12 atoms, 30 k-points, with a search for the band edges over many further k-points): 19 s on 16 vCPUs (Intel Xeon).", "Together these used 15 vCPU-minutes.", "Of these, the runs added for a study of the band edges with spin–orbit coupling (methods run: r²SCAN, r²SCAN+SOC) used 12 vCPU-minutes.", "A calculation may also rest on runs that weren't added for it."]}}